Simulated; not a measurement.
{"formula": "CaLaNiCu", "space_group": "Amm2", "property": "relaxed structure and formation energy", "method": {"name": "r²SCAN", "program": "dft", "known_error": "On alloys and other crystals with few anions or none in our tests, it missed measured formation enthalpies by 0.05 eV per atom and volumes by 1.5% on average. Its competing phases and elements may have used any of our builds. Put on one zero, their energies agreed within 0.13 meV per atom in nine of ten, but about one magnetic run in fifty ended in another state."}, "notes": ["A learned potential took the relaxation's first steps, and DFT finished it. No distortion of lower symmetry was looked for, except any that an order of spins or orbitals brings, so the crystal may be unstable against one.", "The hull is built from a list of measured and predicted phases of these elements, in the same method. Most of those were relaxed by a learned potential and then loosely by DFT, which in a few left the potential's cell as it was.", "In our tests the cohesive energies of 22 transition metals missed by 0.4 eV per atom on average, and a compound carries its elements' errors in proportion.", "The states at the Fermi level are averaged over about 0.1 eV.", "The formation energy is relative to fcc Ca, double hcp La, ferromagnetic fcc Ni and fcc Cu.", "Our list of phases has no other structure of this formula, so none was compared."], "structure": {"cell": {"a": 4.125, "b": 4.011, "c": 11.233}, "sites": [["Ca", "2a", 0, 0, 0], ["La", "2b", 0.5, 0, 0.2758], ["Ni", "2a", 0, 0, 0.7078], ["Cu", "2b", 0.5, 0, 0.5785]], "relaxed_in": "r²SCAN", "before_relaxation": {"source": "a calculated one from the Alexandria database", "space_group": "Amm2", "cell": {"a": 4.159, "b": 4.033, "c": 11.202}, "sites": [["Ca", "2a", 0, 0, 0], ["La", "2b", 0.5, 0, 0.277], ["Ni", "2a", 0, 0, 0.7116], ["Cu", "2b", 0.5, 0, 0.5772]]}}, "values": {"formation_energy_eV_per_atom": -0.157, "energy_above_hull_meV_per_atom": 29, "cohesive_energy_eV_per_atom": 3.8, "band_gap_eV": 0.0, "states_at_fermi_level_per_eV_per_atom": 0.77, "unenhanced_sommerfeld_coefficient_mJ_per_K2_per_mol_of_atoms": 1.82, "density_g_per_cm3": 5.38, "volume_Å3_per_atom": 23.24, "magnetic_order": "none", "dimensions_of_bonding": 3, "is_polar": true, "nearest_neighbours_Å": {"Ni–Cu": 2.52, "La–Ni": 2.98, "Ca–Cu": 3.01}, "neighbours": {"Ca": "4 Cu at 3.01 Å, 3 Ni (2 at 3.08 and 1 at 3.28 Å) and 6 La (2 at 3.72 and 4 at 3.82 Å)", "La": "4 Ni at 2.98 Å, 3 Cu (2 at 2.99 and 1 at 3.40 Å), 6 Ca (2 at 3.72 and 4 at 3.82 Å) and 4 La (2 at 4.01 and 2 at 4.13 Å)", "Ni": "2 Cu at 2.52 Å (110° apart), 4 La at 2.98 Å and 3 Ca (2 at 3.08 and 1 at 3.28 Å)", "Cu": "2 Ni at 2.52 Å (110° apart), 3 La (2 at 2.99 and 1 at 3.40 Å) and 4 Ca at 3.01 Å"}, "lowest_mixture_of_other_formulas": [{"formula": "CaCu", "space_group": "P2_1/m", "share_of_atoms": 0.5, "formation_energy_eV_per_atom": -0.108, "structure_is_from": "the Materials Project"}, {"formula": "LaNi", "space_group": "Cmcm", "share_of_atoms": 0.5, "formation_energy_eV_per_atom": -0.264, "structure_is_from": "the Materials Project"}], "energy_above_that_mixture_meV_per_atom": 29}, "notes_on_the_results": {"notes": ["No lower state came from starting with parallel or opposed spins."]}, "run_times": {"relaxation_and_ground_state": ["The learned potential PET-OMat, first guess at the structure, which DFT may not use (4 atoms): 9 s on 4 vCPUs (AMD EPYC).", "r²SCAN single point, 9 runs: from 9 s (4 atoms, 420 k-points, light settings) to 30 s (8 atoms, 210 k-points, spin-polarised, light settings) on 4 vCPUs (AMD EPYC), summing to 2.5 min.", "r²SCAN single point, 2 runs (8 atoms, spin-polarised, light settings): 18 s (200 k-points) and 18 s (270 k-points) on 16 vCPUs (AMD EPYC).", "r²SCAN relaxation (4 atoms, 400 k-points, 5 steps): 20 s on 4 vCPUs (AMD EPYC).", "r²SCAN relaxation (4 atoms, 2,304 k-points, 6 steps): 24 s on 16 vCPUs (AMD EPYC).", "r²SCAN single point with band energies (4 atoms, 480 k-points, bands at 369 k-points): 23 s on 4 vCPUs (AMD EPYC).", "Together these used 29 vCPU-minutes."]}}